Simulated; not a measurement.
{"formula": "Ba2NiCu", "space_group": "R3m", "property": "Bader charges", "method": {"name": "r²SCAN+rVV10, with Bader's analysis of the density", "program": "our DFT code", "known_error": "In our tests on over 100 crystals, our DFT code's and VASP's mean charges of an element differed by 0.01 e in the median, and by about 0.3 e at most, in perchlorates, where our DFT code's match a calculation with all the electrons."}, "notes": ["Sites are numbered by element in the order of the structure's list, and are given only where an element's atoms differ by 0.05 e or more.", "A Bader charge is not an oxidation state: in a salt it's usually smaller, and in an alloy it also counts how the atoms share the space.", "Our own script averages the atoms' charges, and gives any maximum of the density on a bond between two like atoms of a non-metal or metalloid to those atoms.", "Electrons between the atoms, as in an electride, count as an atom's unless the density has a maximum there."], "values": {"mean_charges_e": {"Ba": 0.74, "Ni": -0.81, "Cu": -0.67}, "charges_of_unlike_sites_e": {"Ba1": 0.72, "Ba2": 0.77}, "mean_basin_volumes_Å3": {"Ba": 44.8, "Ni": 22.5, "Cu": 21.5}}, "structure": {"cell": {"a": 4.307, "c": 24.947}, "sites": [["Ba", "3a", 0, 0, 0], ["Ba", "3a", 0, 0, 0.1637], ["Ni", "3a", 0, 0, 0.415], ["Cu", "3a", 0, 0, 0.7486]], "relaxed_in": "r²SCAN+rVV10", "starting_structure": "a calculated one from the Alexandria database"}, "ground_state": {"method": "r²SCAN+rVV10", "program": "our DFT code", "energy_above_hull_meV_per_atom": 36, "magnetic_order": "none"}, "run_times": {"this_property": ["Our DFT code, r²SCAN+rVV10 single point with Bader charges (4 atoms, 2,000 k-points): 47 s on 4 vCPUs (AMD EPYC)."]}}